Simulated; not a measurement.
{"formula": "CrSe2", "space_group": "P6_3/mmc", "property": "electric field gradients and quadrupole couplings", "method": {"name": "r²SCAN+rVV10", "program": "dft", "known_error": "In our tests on 74 crystals, none a known magnet or with a U, 83 quadrupole couplings lay typically 10% from the measured ones, but small ones can be far off, and in four salts with nearly degenerate d orbitals Fe's Mössbauer splittings were mostly 1.6 to 3 times too large."}, "notes": ["The gradients are for atoms at rest. Vzz is the tensor's principal value of largest size. A coupling is the size of eQVzz/h, for the isotope's tabulated quadrupole moment Q (Stone, IAEA, INDC(NDS)-0833, 2021).", "The gradients are those of the magnetic state, whose order, uneven filling of the orbitals or slight distortion can give a site a gradient or an asymmetry that the structure's symmetry forbids. Where it makes a site's atoms differ, the largest is given. An NQR line leaves out the hyperfine field of that order, which would split it.", "The remaining notes are on the crystal's structure and ground state.", "Without a U, the gap in r²SCAN+rVV10 of a compound with moments on an open d shell can be several times too narrow.", "r²SCAN+rVV10 can choose the wrong magnetic order, or give one to a crystal that really has none."], "caution": "The crystal's structure or ground state is in some doubt; see the notes after the results.", "structure": {"cell": {"a": 3.3, "c": 12.868}, "sites": [["Cr", "2c", "1/3", "2/3", 0.25], ["Se", "4f", "1/3", "2/3", 0.628]], "relaxed_in": "r²SCAN+rVV10", "starting_structure": "a guess, made by putting other elements into another crystal's structure, and relaxing or resizing it with learned potentials"}, "values": {"sites": {"Cr": {"Vzz_1e21_V_per_m2": -4.28, "asymmetry": 0.72, "Vzz_axis": "along c", "isotope": "53Cr", "quadrupole_coupling_size_MHz": 15.5, "highest_NQR_line_MHz": 8.4}, "Se": {"Vzz_1e21_V_per_m2": -12.3, "asymmetry": 0.15}}}, "ground_state": {"method": "r²SCAN+rVV10", "program": "dft", "energy_above_hull_meV_per_atom": 150, "magnetic_order": "antiferromagnetic", "kind_of_order_is_decided_in_this_method": false}, "notes_on_the_results": {"notes": ["By Löwdin's projections, Cr's d orbitals hold 4.98 electrons, and dxy + dx²−y² − (dxz + dyz)/2 − dz² is −0.06, with z along the axis of Vzz. These counts move charge from anions to cations, so they compare only between sites with like neighbours, and to about 0.03 electron. A positive imbalance makes Vzz more positive, but uneven p orbitals, which aren't counted, often outweigh it.", "The remaining notes are on the crystal's structure and ground state.", "Another structure of this formula, one from the Materials Project in space group P-3m1, lies 107 meV per atom below the crystal.", "The magnetic order is undecided, since the states that were compared may fill their orbitals differently.", "In its magnetic order, a distortion strains the crystal by up to 0.8% and shifts atoms by up to 0.05 Å, which is averaged out in the structure that is given."]}, "run_times": {"this_property": ["r²SCAN+rVV10 single point with electric field gradients (24 atoms, 144 k-points, spin-polarised): 51 s on 16 vCPUs (AMD EPYC).", "r²SCAN+rVV10 single point (24 atoms, 144 k-points, spin-polarised): 65 s on 16 vCPUs (AMD EPYC).", "Together these used 31 vCPU-minutes."]}}